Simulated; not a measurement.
{"formula": "TiCo2", "space_group": "Fd-3m", "property": "relaxed structure and formation energy", "method": {"name": "r²SCAN", "program": "dft", "known_error": "On magnetic metals in our tests, it missed measured formation enthalpies by 0.08 eV per atom and volumes by 2% on average."}, "notes": ["A learned potential took the relaxation's first steps, and DFT finished it. No distortion of lower symmetry was looked for, except any that an order of spins or orbitals brings, so the crystal may be unstable against one.", "The hull is built from a list of measured and predicted phases of these elements, in the same method. Most of those were relaxed by a learned potential and then loosely by DFT, which in a few left the potential's cell as it was.", "In our tests the cohesive energies of 22 transition metals missed by 0.4 eV per atom on average, and a compound carries its elements' errors in proportion.", "The states at the Fermi level are averaged over about 0.1 eV.", "The formation energy is relative to ω-Ti (lower in r²SCAN than its usual form) and ferromagnetic fcc Co (lower in r²SCAN than its usual form).", "r²SCAN puts the magnetic metals Cr, Fe and Co too low in energy beside many of their compounds, so one that has been made can seem unstable, most of all where that element is among its competing phases. In our tests, the formation energies of CoSb, Co₂P, Zr₂Co, HfCo₂, FeGe, FeSi and Cr₃Si lay about 0.1 to 0.2 eV per atom above measured ones, but those of Pt's alloys with Cr or Fe (CrPt₃, FePt, FePt₃ and Fe₃Pt) lay about as far below.", "r²SCAN can give a metal moments that are too large, or that the real one lacks, and can choose the wrong order."], "values": {"formation_energy_eV_per_atom": -0.224, "energy_above_hull_meV_per_atom": 48, "cohesive_energy_eV_per_atom": 4.94, "band_gap_eV": 0.0, "states_at_fermi_level_per_eV_per_atom": 0.72, "unenhanced_sommerfeld_coefficient_mJ_per_K2_per_mol_of_atoms": 1.69, "density_g_per_cm3": 7.36, "volume_Å3_per_atom": 12.46, "magnetic_order": "ferrimagnetic", "kind_of_order_is_decided_in_this_method": true, "net_moment_μB_per_formula_unit": 2.06, "dimensions_of_bonding": 3, "is_polar": false, "nearest_neighbours_Å": {"Co–Co": 2.36, "Ti–Co": 2.77}, "neighbours": {"Ti": "12 Co at 2.77 Å and 4 Ti at 2.90 Å", "Co": "6 Co at 2.36 Å and 6 Ti at 2.77 Å [icosahedron]"}, "lowest_mixture_of_other_formulas": [{"formula": "TiCo", "space_group": "Pm-3m", "share_of_atoms": 0.667, "formation_energy_eV_per_atom": -0.408, "structure_is_from": "the Materials Project"}, {"formula": "Co", "share_of_atoms": 0.333}], "energy_above_that_mixture_meV_per_atom": 48}, "measured": ["Measured at an unlisted temperature: a = 6.704 Å (Zeitschrift für Metallkunde 31, 185, 1939; COD 1525441). Cells that old were often given in kX units, and so may be 0.2% too short. The relaxed volume is 0.8% smaller.", "Measured: volume 12.55 Å³/atom (diffraction)."], "structure": {"origin_choice": 2, "cell": {"a": 6.687}, "sites": [["Ti", "8a", 0.125, 0.125, 0.125], ["Co", "16d", 0.5, 0.5, 0.5]], "relaxed_in": "r²SCAN", "before_relaxation": {"source": "a measured one from the Crystallography Open Database", "space_group": "Fd-3m", "origin_choice": 2, "cell": {"a": 6.704}, "sites": [["Ti", "8a", 0.125, 0.125, 0.125], ["Co", "16d", 0.5, 0.5, 0.5]]}}, "notes_on_the_results": {"notes": ["Another structure of this formula, in space group P6_3/mmc, lies 2 meV per atom above the crystal, which counts as a tie, and has nearly the same volume.", "The relaxed crystal is itself among the listed phases, one from the Materials Project, and the Materials Project or the COD lists a sample in its space group."]}, "run_times": {"relaxation_and_ground_state": ["r²SCAN single point, 14 runs (6 atoms): from 3 s (9×9×9 k-mesh, light settings) to 7.5 min (9×9×9 k-mesh, spin-polarised, light settings) on 4 vCPUs, summing to 22 min.", "r²SCAN single point, 4 runs (12 atoms, 432 k-points, spin-polarised, light settings): 31 s to 2.0 min each on 16 vCPUs (Intel Xeon), summing to 5.1 min.", "r²SCAN relaxation (6 atoms, 8×8×8 k-mesh, spin-polarised, 5 steps): 33 s on 4 vCPUs (AMD EPYC).", "r²SCAN relaxation (6 atoms, 8×8×8 k-mesh, spin-polarised, 8 steps): 89 s on 16 vCPUs (Intel Xeon).", "r²SCAN single point with band energies (6 atoms, 11×11×11 k-mesh, bands at 108 k-points, spin-polarised): 51 s on 4 vCPUs (Intel Xeon).", "Together these used 3.3 vCPU-hours."]}}